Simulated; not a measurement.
{"formula": "TiFeRhGa", "space_group": "F-43m", "property": "surface energy and work function", "of": {"face": "(1 1 1)", "terminations": ["Ti, with Rh at 0.86 Å beneath it as cut", "Fe, with Ga at 0.86 Å beneath it as cut"]}, "method": {"name": "r²SCAN on a slab", "program": "dft"}, "notes": ["The cut breaks 19.6 Fe–Rh (2.97 Å), 19.6 Ti–Fe (2.57 Å), 19.6 Ti–Ga (2.97 Å), 6.5 Fe–Ga (2.57 Å), 6.5 Rh–Ga (2.57 Å) and 6.5 Ti–Rh (2.58 Å) bonds per nm², for the two new faces together.", "The slab's two sides differ, so its energy and stress are their means, and any pair of numbers is in the order of the terminations.", "The slab is bare and stoichiometric. A learned potential (PET-OMat) chose its cut and starting positions, from which r²SCAN relaxed it, with its middle held.", "The remaining notes are on the crystal's structure and ground state.", "r²SCAN puts the magnetic metals Cr, Fe and Co too low in energy beside many of their compounds, so one that has been made can seem unstable, most of all where that element is among its competing phases.", "r²SCAN can give a metal moments that are too large, or that the real one lacks, and can choose the wrong order."], "caution": "Some of these results are doubtful; see the notes after them.", "values": {"mean_surface_energy_J_per_m2": null, "work_function_eV": null}, "structure": {"cell": {"a": 5.943}, "sites": [["Ti", "4a", 0, 0, 0], ["Fe", "4c", 0.25, 0.25, 0.25], ["Rh", "4d", 0.75, 0.75, 0.75], ["Ga", "4b", 0.5, 0.5, 0.5]], "relaxed_in": "r²SCAN", "starting_structure": "a calculated one from the Open Quantum Materials Database", "slab": {"atoms": 16, "thickness_A": 13.7, "surface_cell": {"a": 4.2, "b": 4.2, "gamma": 120.0}}}, "ground_state": {"method": "r²SCAN", "program": "dft", "energy_above_hull_meV_per_atom": 26, "magnetic_order": "antiferromagnetic"}, "notes_on_the_results": {"notes": ["Those differ slightly, which adds to the error of any difference between the runs, and can by itself fail a check.", "The slab, or the cell that it's set against, may not have kept the crystal's state of spins and orbitals. So its figures are unreliable, and none is given as a value."], "on_the_method": {"known_error": "None applies, since it gives no value."}}, "run_times": {"this_property": ["The learned potential PET-OMat, first guess at the structure, which DFT may not use (8 atoms): 7 s on 4 vCPUs (AMD EPYC).", "The learned potential PET-OMat, screening and relaxations of candidate slabs, 3 runs (at most 96 atoms): from 22 s (1 face) to 46 s (7 faces) on 16 vCPUs, summing to 95 s.", "r²SCAN relaxation in a fixed cell, 2 runs (spin-polarised, cell with vacuum): 2.8 min (32 atoms, 45 k-points, 8 steps) and 3.1 min (40 atoms, 25 k-points, 7 steps) on 16 vCPUs (Intel Xeon).", "r²SCAN single point, 6 runs (spin-polarised): from 90 s (16 atoms, 169 k-points, cell with vacuum) to 3.9 min (8 atoms, 2,002 k-points) on 16 vCPUs (Intel Xeon), summing to 17 min.", "r²SCAN relaxation in a fixed cell, with its SCF unconverged (16 atoms, 81 k-points, spin-polarised, cell with vacuum): 4.0 min on 16 vCPUs (Intel Xeon).", "r²SCAN relaxation in a fixed cell (16 atoms, 81 k-points, spin-polarised, cell with vacuum, 4 steps): 13 min on 16 vCPUs (Intel Xeon).", "Together these used 11 vCPU-hours.", "These runs were for 3 cuts of its faces together."]}}